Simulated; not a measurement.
{"formula": "GdSnO", "space_group": "P4/nmm", "property": "surface energy and work function", "of": {"face": "(1 0 1)", "termination": "Sn, with O at 0.27 Å beneath it as cut"}, "method": {"name": "r²SCAN on a slab", "program": "dft", "known_error": "In our r²SCAN tests on four faces of Fe and Ni, work functions were 0.25 to 1.0 eV too low, and Fe's mean surface energy matched measurement; other magnets' are untested."}, "notes": ["The slab was started in the crystal's magnetic order, and no other was tried at the face.", "The surface stress is rough: in our test on one face of a metal, it went from 0.8 to 1.9 N/m with the mesh and the thickness.", "The moments are sizes, for each element's outermost atoms, however deep those lie. Each is within a sphere whose radius is about 0.4 of its atom's shortest bond, so a change in that bond at the face changes the value by that alone.", "The cut breaks 11.3 Gd–Sn (3.60 Å), 5.7 Gd–Gd (3.57 Å), 5.7 Gd–O (2.27 Å) and 5.7 Sn–Sn (3.07 Å) bonds per nm², for the two new faces together.", "The slab is bare and stoichiometric. A learned potential (PET-OMat, with Tb for Gd) chose its cut and starting positions, from which r²SCAN relaxed it, with its middle held. A reconstruction may have been missed, and no other thickness was tried.", "The values leave out spin–orbit coupling.", "The remaining notes are on the crystal's structure and ground state.", "Without a U, r²SCAN can turn an insulating oxide or halide with moments into a metal.", "r²SCAN can choose the wrong magnetic order in a metal."], "values": {"surface_energy_J_per_m2": 0.81, "work_function_eV": 3.9, "tensile_surface_stress_averaged_over_directions_N_per_m": 0.5, "outer_atoms_move_out_from_slab_middle_A": {"Sn": -0.38}, "moment_within_spheres_of_topmost_atoms_μB": {"Gd": 6.83}, "their_moment_within_spheres_in_the_crystal_μB": {"Gd": 6.85}}, "structure": {"origin_choice": 2, "cell": {"a": 3.979, "c": 7.918}, "sites": [["Gd", "2c", 0.25, 0.25, 0.1391], ["Sn", "2c", 0.25, 0.25, 0.5768], ["O", "2a", 0.75, 0.25, 0]], "relaxed_in": "r²SCAN", "starting_structure": "a guess, made by putting other elements into another crystal's structure, and relaxing or resizing it with learned potentials", "slab": {"atoms": 18, "thickness_A": 10.7, "surface_cell": {"a": 3.98, "b": 8.86, "gamma": 90.0}}}, "ground_state": {"method": "r²SCAN", "program": "dft", "energy_above_hull_meV_per_atom": 0, "magnetic_order": "antiferromagnetic"}, "run_times": {"this_property": ["The learned potential PET-OMat, first guess at the structure, which DFT may not use (6 atoms): 8 s on 4 vCPUs (AMD EPYC).", "The learned potential PET-OMat, screening and relaxations of candidate slabs, 3 runs (at most 96 atoms): from 34 s (1 face) to 3.4 min (12 faces) on 16 vCPUs (AMD EPYC), summing to 4.6 min.", "r²SCAN relaxation in a fixed cell, 4 runs (spin-polarised, cell with vacuum): from 33 s (12 atoms, 100 k-points, 5 steps) to 2.9 min (36 atoms, 30 k-points, 7 steps) on 16 vCPUs (AMD EPYC), summing to 5.9 min.", "r²SCAN single point, 8 runs (spin-polarised): from 20 s (6 atoms, 1,764 k-points) to 3.3 min (36 atoms, 56 k-points, cell with vacuum) on 16 vCPUs (AMD EPYC), summing to 8.7 min.", "Together these used 5.1 vCPU-hours.", "These runs were for 4 cuts of its faces together."]}}